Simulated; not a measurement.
{"formula": "Mg6MnFeO8", "space_group": "P4/mmm", "property": "magnetic ground state among collinear orders", "method": {"name": "r²SCAN+U (U = 1.7 eV on Mn and 2.5 eV on Fe)", "program": "dft", "known_error": "On oxides and halides with a U in our tests, it told rightly whether a magnet has a net moment or is an antiferromagnet in 158 of 184, missed measured ordered moments by 0.3 μB on average, and gave an order to 10 of 11 that really have none. Its competing phases and elements may have used any of our builds. Put on one zero, their energies agreed within 0.13 meV per atom in nine of ten, but about one magnetic run in fifty ended in another state."}, "notes": ["The moments are spins alone, and a site's is that within a sphere whose radius is about 0.4 of its atom's shortest bond.", "In our tests on oxides, the gap in r²SCAN with a U missed measured ones by 0.5 eV on average, and was about as often too wide as too narrow."], "caution": "Some of these results are doubtful; see the notes after them.", "structure": {"cell": {"a": 4.283, "c": 8.477}, "sites": [["Mg", "1a", 0, 0, 0], ["Mg", "1b", 0, 0, 0.5], ["Mg", "4i", 0, 0.5, 0.2528], ["Mn", "1c", 0.5, 0.5, 0], ["Fe", "1d", 0.5, 0.5, 0.5], ["O", "2e", 0, 0.5, 0.5], ["O", "2f", 0, 0.5, 0], ["O", "2g", 0, 0, 0.2493], ["O", "2h", 0.5, 0.5, 0.2554]], "relaxed_in": "r²SCAN+U (U = 1.7 eV on Mn and 2.5 eV on Fe)", "starting_structure": "a calculated one from the Materials Project"}, "values": {"magnetic_order": "antiferromagnetic", "kind_of_order_is_decided_in_this_method": false, "net_moment_μB_per_formula_unit": 0.0, "site_moments_μB": {"Mn": [4.15, -4.15], "Fe": [3.39, -3.39]}, "list_of_orders": [{"order": "the ground state's order (spins opposed in all of the Fe–Mn pairs at 4.24 Å, all of the Mn–Mn pairs at 4.28 Å and all of the Fe–Fe pairs at 4.28 Å)", "energy_meV_per_magnetic_atom": -87}, {"order": "spins opposed in half of the Fe–Mn pairs at 4.24 Å, all of the Mn–Mn pairs at 4.28 Å and all of the Fe–Fe pairs at 4.28 Å", "energy_meV_per_magnetic_atom": -72}, {"order": "spins opposed in all of the Fe–Mn pairs at 4.24 Å, half of the Mn–Mn pairs at 4.28 Å and half of the Fe–Fe pairs at 4.28 Å", "energy_meV_per_magnetic_atom": -63}, {"order": "Fe opposed to Mn (spins opposed in all of the Fe–Mn pairs at 4.24 Å, none of the Mn–Mn pairs at 4.28 Å and none of the Fe–Fe pairs at 4.28 Å)", "energy_meV_per_magnetic_atom": -37}, {"order": "parallel spins", "energy_meV_per_magnetic_atom": 0}]}, "ground_state": {"method": "r²SCAN+U", "program": "dft", "energy_above_hull_meV_per_atom": 27}, "notes_on_the_results": {"notes": ["By their coarse meshes of k-points, the list's energies can be several meV off.", "The lowest calculated mixture of competing phases rests on the fitted energy of Fe, with which that metal's compounds are usually off by 0.1 eV for each of its atoms, and seldom by over 0.3. Alloys and other metal-rich compounds of Fe are left out in r²SCAN+U, and one of them might lower the mixture.", "The magnetic order is undecided, since a last start reached a state below the one that is given, and no other orders were tried there. Spins are opposed in all of the Fe–Mn pairs at 4.24 Å and in all of the Fe–Fe pairs at 4.28 Å. The spins form alternating (112) layers, 2.5 Å apart. The pairs that O bridges at over 140° are Fe–O–Mn at 4.24 Å (180°), all opposed; Fe–O–Fe at 4.28 Å (180°), all opposed; and Mn–O–Mn at 4.28 Å (180°), all opposed.", "This is the lowest state, but for one that is told of below, found from 13 collinear starts. The list's distances and energies, per Mn or Fe atom, are from rougher runs with fewer k-points, on the structure relaxed from parallel spins. With the full k-points, and relaxed only where that promised a gain, this state lies 87 meV per Mn or Fe atom below parallel spins. Relaxing this order promised next to no gain, so its structure is the one to which the parallel start relaxed. The list leaves out further states, from −58 up.", "Relaxed from bonds that are long and short in turn from ion to ion, which the starting structure's symmetry forbids, the crystal reaches a state with opposed spins that lies 5.9 meV per Mn or Fe atom below the state that is given, with a gap of about 2.7 eV. That shifts atoms by up to 0.07 Å, and the gain includes any tilts or other moves that come with it. So it would distort, and the values are the undistorted crystal's.", "The electrons with a U may settle in several states, and this is the lowest that a search found in this cell."]}}